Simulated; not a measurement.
{"material": "amorphous Sb₂₅Se₄₄S₃₁", "nominal_atomic_percent": {"S": 31.0, "Sb": 25.0, "Se": 44.0}, "how_its_cells_were_made": "A learned potential (a NEP) cooled 6 melts of about 100 atoms (starting temperature 1200 K) at 0.7 K/ps, under 0.3 GPa, and another, PET-MAD, annealed them. VASP, in r²SCAN+rVV10 without spin, then relaxed each glass's atoms and volume at 0 K. The melts were cooled under a load, which was chosen to bring six trial glasses near their measured densities. So fast a quench leaves more disorder than a real glass has, and the composition may really crystallise or unmix.", "cell": "Number 4 of 6. One cell's values scatter about the glass's.", "atoms_in_the_cell": {"S": 32, "Sb": 26, "Se": 45}, "structure": {"method": "A learned potential's quench, last relaxed in r²SCAN+rVV10 by our DFT code.", "cubic_cell_side_angstrom": 14.418, "positions_angstrom": {"S": [[13.23, 1.76, 6.22], [3.79, 7.53, 10.17], [4.08, 3.55, 14.19], [0.22, 14.23, 9.94], [9.74, 10.22, 5.19], [5.77, 11.57, 7.63], [7.81, 4.42, 7.59], [12.61, 6.09, 9.87], [11.87, 14.39, 11.53], [7.33, 8.93, 8.17], [14.28, 3.27, 9.34], [9.21, 12.09, 3.04], [10.84, 3.3, 10.89], [12.03, 13.05, 7.29], [5.0, 1.26, 2.46], [8.88, 5.66, 8.83], [8.32, 13.83, 12.33], [10.46, 12.93, 8.61], [9.01, 11.66, 7.96], [12.06, 9.98, 8.54], [8.83, 10.6, 14.32], [9.39, 8.36, 11.31], [1.38, 14.34, 3.81], [4.69, 11.06, 14.26], [12.31, 13.67, 3.71], [14.29, 12.42, 1.11], [2.89, 5.98, 7.22], [11.68, 9.72, 2.23], [1.21, 9.39, 0.06], [9.04, 6.79, 0.26], [4.29, 10.65, 8.67], [12.57, 10.86, 12.88]], "Sb": [[4.45, 9.05, 1.27], [3.78, 5.07, 5.07], [6.94, 8.23, 10.98], [2.29, 2.35, 6.59], [10.67, 11.74, 1.1], [2.25, 2.13, 0.79], [9.92, 9.25, 7.5], [4.85, 5.88, 8.7], [9.03, 11.42, 12.01], [6.95, 11.84, 2.04], [6.89, 2.48, 1.5], [1.44, 6.8, 9.92], [0.54, 11.46, 13.37], [11.28, 0.39, 5.69], [6.47, 0.57, 4.35], [9.98, 6.16, 12.47], [12.42, 4.24, 8.16], [13.14, 3.46, 4.28], [12.57, 8.8, 11.52], [12.14, 7.0, 5.01], [0.52, 10.32, 2.23], [9.98, 5.25, 2.77], [6.73, 5.84, 14.34], [13.48, 4.38, 11.51], [14.09, 8.9, 7.68], [4.94, 2.47, 12.17]], "Se": [[2.28, 13.74, 9.97], [7.17, 4.96, 12.02], [12.46, 6.91, 13.36], [11.58, 1.78, 1.74], [7.2, 1.89, 9.65], [7.32, 3.93, 3.71], [8.64, 2.41, 7.73], [3.47, 12.47, 1.13], [6.06, 7.62, 6.98], [2.92, 10.03, 7.02], [0.9, 11.17, 7.41], [3.0, 11.1, 2.97], [2.86, 3.05, 10.63], [1.17, 7.01, 2.84], [10.6, 3.69, 4.82], [5.48, 13.77, 7.62], [10.22, 6.57, 7.22], [8.47, 0.77, 2.62], [0.67, 9.14, 10.87], [3.15, 7.47, 4.0], [3.51, 1.27, 9.16], [2.02, 3.53, 4.09], [1.48, 5.43, 12.06], [10.09, 8.85, 3.47], [1.57, 6.14, 0.68], [6.86, 14.06, 9.62], [5.77, 5.67, 3.49], [6.72, 14.22, 13.81], [4.51, 14.32, 12.85], [6.06, 12.48, 4.42], [6.63, 10.8, 11.35], [2.73, 14.38, 5.55], [4.83, 3.02, 6.43], [13.46, 1.39, 0.4], [6.57, 9.34, 2.71], [13.61, 9.07, 5.12], [14.2, 12.89, 4.5], [10.34, 3.6, 0.77], [0.42, 3.98, 0.67], [10.64, 1.6, 12.18], [12.54, 6.05, 2.63], [14.04, 0.92, 12.03], [5.48, 7.9, 13.41], [13.94, 5.3, 6.16], [1.75, 0.43, 13.21]]}}, "density": {"method": "The volume that VASP's r²SCAN+rVV10 gave after the learned potential's quench.", "known_error": "It was about 4% under the measured density in 32 chalcogenide glasses and films.", "g_per_cm3": 4.29}, "thermal_conductivity": {"method": "Calculated by the harmonic theory of Allen and Feldman, in r²SCAN+rVV10 without spin, by our plane-wave PAW DFT code. That relaxed the cell's atoms again at its volume, to 0.003 eV/Å, and found its force constants by perturbation theory, at 300 eV and Γ. They were interpolated to 4×4×4 wavevectors. The long-ranged forces of the Born charges are left out in this cell, where the filled and empty levels at that k-point, which may be a defect's, lie within 0.5 eV, and the levels there are smeared by 0.05 eV. A mode's diffusivity sums its couplings to the others by the heat flux, and we gave that sum's delta function a Gaussian's standard deviation of 0.38 meV, which is four spacings of the lower half of the modes. The modes have Bose–Einstein statistics, and the structure is frozen at every temperature. Anharmonicity, the long free paths of sound waves, any electrons' heat and a film's interfaces are left out.", "known_error": "It usually reads low, and it failed its check on changes. For about 35 chalcogenide glasses and films at room temperature, it gave a median of about 0.75 of the measured value, and 0.6 to 1.15 for eight in ten. Most bulk selenides read about 0.7, as did Ge₂Sb₂Te₅, the best-measured film, while one laboratory's films and two Te-rich glasses mostly read high. It followed the changes among bulk Ge–Ga–Se glasses, but among like tellurides it did worse than assuming none. Other temperatures are unchecked, and many such glasses soften or crystallise below 600 K.", "at_300_k_w_per_m_k": 0.149, "along_x_y_and_z_at_300_k_w_per_m_k": [0.161, 0.148, 0.137], "by_temperature_w_per_m_k": {"100 K": 0.136, "150 K": 0.143, "200 K": 0.146, "250 K": 0.148, "300 K": 0.149, "400 K": 0.149, "500 K": 0.15, "600 K": 0.15}}, "run_times": ["r²SCAN+rVV10 relaxation, perturbation theory and Allen–Feldman sums in our DFT code (103 atoms): 910 s on 16 vCPUs (AMD EPYC)."]}